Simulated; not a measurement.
{"formula": "Ca2Au4InGa3", "space_group": "P-4m2", "property": "Bader charges", "method": {"name": "r²SCAN, with Bader's analysis of the density", "program": "our DFT code", "known_error": "In our tests on over 100 crystals, our DFT code's and VASP's mean charges of an element differed by 0.01 e in the median, and by about 0.3 e at most, in perchlorates, where our DFT code's match a calculation with all the electrons."}, "notes": ["Sites are numbered by element in the order of the structure's list, and are given only where an element's atoms differ by 0.05 e or more.", "A Bader charge is not an oxidation state: in a salt it's usually smaller, and in an alloy it also counts how the atoms share the space.", "Our own script averages the atoms' charges, and gives any maximum of the density on a bond between two like atoms of a non-metal or metalloid to those atoms.", "Electrons between the atoms, as in an electride, count as an atom's unless the density has a maximum there.", "The values leave out spin–orbit coupling."], "values": {"mean_charges_e": {"Ca": 1.47, "Au": -1.09, "In": 0.44, "Ga": 0.33}, "charges_of_unlike_sites_e": {"Au1": -0.88, "Au2": -0.88, "Au3": -1.3, "Ga1": 0.22, "Ga2": 0.38}, "mean_basin_volumes_Å3": {"Ca": 14.8, "Au": 27.4, "In": 20.8, "Ga": 17.0}}, "structure": {"cell": {"a": 4.383, "c": 10.978}, "sites": [["Ca", "2g", 0, 0.5, 0.2401], ["Au", "1a", 0, 0, 0], ["Au", "1b", 0.5, 0.5, 0], ["Au", "2g", 0, 0.5, 0.6481], ["In", "1c", 0.5, 0.5, 0.5], ["Ga", "1d", 0, 0, 0.5], ["Ga", "2g", 0, 0.5, 0.8747]], "relaxed_in": "r²SCAN", "starting_structure": "a calculated one from the Alexandria database"}, "ground_state": {"method": "r²SCAN", "program": "our DFT code", "energy_above_hull_meV_per_atom": 8, "magnetic_order": "none"}, "run_times": {"this_property": ["Our DFT code, r²SCAN single point with Bader charges (10 atoms, 384 k-points): 40 s on 4 vCPUs (AMD EPYC)."]}}